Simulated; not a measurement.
{"material": "Hf0.5Zr0.5O2 with Gd on 6.25% of the cation sites and compensating vacancies on 1.56% of the O sites, as a (001) film at 0% biaxial strain", "series": ["Hf0.5Zr0.5O2 with 2 X on cation sites and 1 anion vacancy, in a cell of 32 formula units, as a (001) film at 0% strain: the element X changes", "Fluorite oxides with 2 Gd on cation sites and 1 anion vacancy, in a cell of 32 formula units, as a (001) film at 0% strain: the host changes", "Hf0.5Zr0.5O2 with 2n Gd on cation sites and n anion vacancies, in a cell of 32 formula units, as a (001) film at 0% strain: the number n changes", "Hf0.5Zr0.5O2 with 2 Gd on cation sites and 1 anion vacancy, in a cell of 32 formula units, as a (001) film: the strain changes"], "method": "Plane-wave PAW DFT in our DFT code, with static nuclei, in a neutral periodic cell of 32 formula units, Hf15Zr15Gd2O63. Structures were searched with the learned potential PET-MAD, which also proposed the steps, and relaxed on r²SCAN+rVV10's forces at the k-point (¼, ¼, ¼). Values in r²SCAN, PBEsol and LDA are each relaxed again in that functional, on its own lattice, and HSE06's are single points on the r²SCAN+rVV10 structures. Energies, gaps and charges are taken on four k-points that include Γ, after a search for lower electronic states, which also tries spin in the main method, and in the others if the gap is narrow. A gap is between the last filled and the first empty level there, a defect's included. The smooth cutoff is centred at 570 eV, or 510 eV in HSE06. The film is a bulk cell with no surfaces, whose plane is held at this strain from the same composition's stress-free polar phase (positive is tensile). It can stretch and shear out of that plane. The polar phase's long axis is a, its polar and spacer layers alternate along b, and its polar axis is c. Space groups are those of the pure oxides. The starting state was tested for a plateau by relaxing its atoms further, towards 0.001 eV/Å, and then its cell if they moved, and any fall of over 0.5 meV per formula unit was kept. The reversed states and any minimum on a route weren't tested so. The cations are in one fixed quasi-random arrangement. The 4f shell of Gd is held in the core. Coordinations are Hoppe's effective ones, with their weighted bond lengths. The dopants' and vacancies' sites aren't searched again in the reversed state, so it can differ in energy. Uniform reversal is a climbing elastic band on which the rows of anions along c are held in step, as is the ions' net shift along a and b. The atoms are otherwise free. A barrier is its top over the starting state. That top wasn't tested for a second unstable direction, so a lower way may lie beside it. The polarisation is half the charge that a reversal moves along c, by Berry phases. Those phases, and the images' and the reversed state's energies, are at (¼, ¼, ¼). The steepest slope is the field along c at which the band's own path would run downhill throughout. Nothing is relaxed in a field, so it only estimates the intrinsic coercive field. Real films switch by nuclei and moving walls, at lower fields. The free path holds no atoms, and its barrier depends on the cell's size. It was searched with PET-MAD, on which its way between the saddles rests. The other methods have only the saddle that is highest in the main one.", "known_errors": ["The checks against measurements give mean differences, for r²SCAN+rVV10 unless another method is named. Our marks were set beforehand. A value's is in brackets, and changes between compositions or stresses have to be within 50% of their size, with 80% going the right way.", "The polarisation by the tetragonal route, against spontaneous ones inferred from Y-doped HfO2 films: 12% off on 3 values (mark 20%). This met our marks.", "That polarisation, against √3 times the remanent one of (111) HfO2 films with Ce, Y or Zr: 2.1 times as large on 5 values (mark 20%); the changes are 46% off; 2 of 2 go the right way. This missed our marks. A remanent value counts only the part of a film that is polar and switches.", "The steepest slope of a uniform reversal's energy against its polarisation, on the route where it's least, against the coercive fields along c of (111) HfO2 films with Ce, Y or Zr: 7.7 times as large on 5 values (mark 50%). This missed our marks. Films switch by nuclei and moving walls.", "Barriers have no measured values. Other dopants weren't checked, nor the effects of vacancies or strain.", "VASP's r²SCAN+rVV10 differs by 4% on 22 barriers (of 74 meV per formula unit on average).", "In undoped crystals, on 24 barriers (of 106 meV per formula unit on average), the differences from the RPA are 5% for r²SCAN+rVV10, 7% for r²SCAN, 5% for PBEsol, 9% for LDA and 12% for HSE06.", "The free path is searched twice, the second time harder, and the lower sound one is kept. ", "Our DFT code warns that the Berry phases' mesh is coarse, but 2×2×4 k-points changed 15 polarisations by 0.3% at most.", "Another quasi-random arrangement of the dopants changed 48 uniform barriers by 11% on average, and 37 meV per formula unit at most."], "doubts": ["Some of these results are doubtful; see the notes after them."], "starting_state": {"r²SCAN+rVV10": {"a_b_c_A": [5.269, 5.058, 5.095], "angles_deg": [89.7, 90.0, 90.0], "volume_per_cation_site_A3": 33.94, "by_element": {"Gd": {"coordination": 6.4, "bond_A": 2.294, "bader_charge_e": 2.2}, "Hf": {"coordination": 6.7, "bond_A": 2.131, "bader_charge_e": 2.73}, "Zr": {"coordination": 6.6, "bond_A": 2.142, "bader_charge_e": 2.69}, "O": {"bond_A": 2.141, "bader_charge_e": -1.36}}, "mean_anion_shifts_from_fluorite_A": {"tetragonal_along_a": 0.346, "polar_along_c": 0.273, "antipolar_along_c": 0.27}, "mean_stress_in_the_plane_GPa": 0.0}, "gap_eV": {"r²SCAN+rVV10": 3.77, "HSE06": 4.87}}, "uniform_reversal": {"by the tetragonal structure": {"motion": "The threefold oxygens go back through their fluorite sites, and the same layers end polar.", "barrier_meV_per_formula_unit": {"r²SCAN+rVV10": 50.0, "r²SCAN": 52.7, "PBEsol": 47.1, "LDA": 41.8, "HSE06": 48.0}, "polarisation_uC_per_cm2": {"r²SCAN+rVV10": 48.5, "r²SCAN": 46.7, "PBEsol": 49.0, "LDA": 50.8}, "steepest_slope_as_a_field_there_and_back_MV_per_cm": {"r²SCAN+rVV10": [10.8, 7.2], "r²SCAN": [10.7, 8.2], "PBEsol": [10.7, 7.1], "LDA": [9.8, 6.5]}, "reversed_state's_energy_meV_per_formula_unit": {"r²SCAN+rVV10": 21.7, "r²SCAN": 21.2, "PBEsol": 19.4, "LDA": 19.2}, "r²SCAN+rVV10": {"tetragonal_minimum": "yes", "anions'_mean_travel_against_the_cations_A": 0.533, "effective_charge_of_an_anion_over_that_travel_e": -1.96, "images": {"charge_switched_uC_per_cm2": [0.0, 6.2, 12.9, 21.1, 31.5, 36.7, 44.4, 55.5, 68.1, 75.8, 83.1, 90.3, 97.0], "energy_meV_per_formula_unit": [0.0, 6.2, 20.7, 36.4, 42.7, 41.5, 38.8, 44.4, 49.8, 46.6, 37.5, 26.8, 21.7], "largest_force_left_eV_per_A": 0.06}}, "top": {"r²SCAN+rVV10": {"a_b_c_A": [5.269, 5.058, 5.1], "angles_deg": [91.1, 90.1, 90.0], "volume_per_cation_site_A3": 33.97, "by_element": {"Gd": {"coordination": 6.9, "bond_A": 2.303, "bader_charge_e": 2.2}, "Hf": {"coordination": 6.2, "bond_A": 2.121, "bader_charge_e": 2.73}, "Zr": {"coordination": 6.4, "bond_A": 2.14, "bader_charge_e": 2.69}, "O": {"coordination": 3.2, "bond_A": 2.138, "bader_charge_e": -1.36}}, "mean_anion_shifts_from_fluorite_A": {"tetragonal_along_a": 0.29, "polar_along_c": -0.096, "antipolar_along_c": -0.085}, "mean_stress_in_the_plane_GPa": -0.1}, "gap_eV": {"r²SCAN+rVV10": 4.14, "HSE06": 5.26}}}, "with the layers changing roles": {"motion": "The spacer layers turn polar as the polar ones turn into spacers. Halfway is the Pbcn structure, or the tetragonal one where the antipolar shift vanishes.", "barrier_meV_per_formula_unit": {"r²SCAN+rVV10": 50.6, "LDA": 45.7, "HSE06": 46.5}, "polarisation_uC_per_cm2": {"r²SCAN+rVV10": 48.5, "r²SCAN": 46.2, "PBEsol": 48.8, "LDA": 50.9}, "steepest_slope_as_a_field_there_and_back_MV_per_cm": {"r²SCAN+rVV10": [10.9, 7.2], "LDA": [10.1, 6.5]}, "reversed_state's_energy_meV_per_formula_unit": {"r²SCAN+rVV10": 19.5, "r²SCAN": 18.3, "PBEsol": 18.9, "LDA": 20.3}, "no_field": "In r²SCAN and PBEsol the band takes another way, or is too irregular for one.", "antipolar_shift_near_halfway_A": {"r²SCAN+rVV10": 0.06, "r²SCAN": 0.13, "PBEsol": 0.07, "LDA": 0.02}, "r²SCAN+rVV10": {"anions'_mean_travel_against_the_cations_A": 0.533, "effective_charge_of_an_anion_over_that_travel_e": -1.96, "images": {"charge_switched_uC_per_cm2": [0.0, 6.9, 12.8, 18.6, 24.3, 29.6, 34.7, 43.8, 55.3, 64.6, 76.3, 87.1, 97.0], "energy_meV_per_formula_unit": [0.0, 6.9, 19.9, 32.7, 41.7, 46.1, 47.1, 46.2, 48.1, 50.5, 44.2, 29.6, 19.5], "largest_force_left_eV_per_A": 0.08}}, "top": {"r²SCAN+rVV10": {"a_b_c_A": [5.269, 5.058, 5.104], "angles_deg": [90.0, 91.8, 90.0], "volume_per_cation_site_A3": 33.99, "by_element": {"Gd": {"coordination": 6.8, "bond_A": 2.302, "bader_charge_e": 2.2}, "Hf": {"coordination": 6.2, "bond_A": 2.119, "bader_charge_e": 2.73}, "Zr": {"coordination": 6.4, "bond_A": 2.137, "bader_charge_e": 2.69}, "O": {"coordination": 3.2, "bond_A": 2.135, "bader_charge_e": -1.36}}, "mean_anion_shifts_from_fluorite_A": {"tetragonal_along_a": 0.293, "polar_along_c": -0.076, "antipolar_along_c": 0.099}, "mean_stress_in_the_plane_GPa": -0.7}, "gap_eV": {"r²SCAN+rVV10": 4.08, "HSE06": 5.19}}}, "across the cation planes": {"motion": "The threefold oxygens go on through a plane of cations, by the Pbcm structure. That moves charge the opposite way to the other two routes.", "barrier_meV_per_formula_unit": {"r²SCAN+rVV10": 145.3, "r²SCAN": 156.9, "PBEsol": 147.6, "LDA": 145.3, "HSE06": 174.5}, "polarisation_uC_per_cm2": {"r²SCAN+rVV10": 66.2, "r²SCAN": 67.6, "PBEsol": 66.3, "LDA": 66.3}, "steepest_slope_as_a_field_there_and_back_MV_per_cm": {"r²SCAN+rVV10": [17.0, 16.1], "r²SCAN": [17.9, 17.3], "PBEsol": [17.3, 16.8], "LDA": [17.6, 17.1]}, "reversed_state's_energy_meV_per_formula_unit": {"r²SCAN+rVV10": 3.9, "r²SCAN": 4.1, "PBEsol": 3.5, "LDA": 3.3}, "r²SCAN+rVV10": {"anions'_mean_travel_against_the_cations_A": 0.704, "effective_charge_of_an_anion_over_that_travel_e": -2.03, "images": {"charge_switched_uC_per_cm2": [0.0, 7.7, 17.4, 30.3, 46.9, 65.7, 84.7, 101.4, 114.9, 125.0, 132.5], "energy_meV_per_formula_unit": [0.0, 9.3, 42.3, 83.7, 126.1, 145.1, 127.8, 85.6, 40.1, 11.9, 3.9], "largest_force_left_eV_per_A": 0.07}}, "top": {"r²SCAN+rVV10": {"a_b_c_A": [5.269, 5.058, 4.991], "angles_deg": [90.5, 89.9, 90.0], "volume_per_cation_site_A3": 33.25, "by_element": {"Gd": {"coordination": 6.4, "bond_A": 2.317, "bader_charge_e": 2.2}, "Hf": {"coordination": 6.2, "bond_A": 2.115, "bader_charge_e": 2.71}, "Zr": {"coordination": 6.1, "bond_A": 2.129, "bader_charge_e": 2.67}, "O": {"coordination": 3.1, "bond_A": 2.117, "bader_charge_e": -1.35}}, "mean_anion_shifts_from_fluorite_A": {"tetragonal_along_a": 0.354, "polar_along_c": 0.611, "antipolar_along_c": 0.611}, "mean_stress_in_the_plane_GPa": 0.6}, "gap_eV": {"r²SCAN+rVV10": 3.87, "HSE06": 4.9}}}}, "easiest_uniform_route": {"r²SCAN+rVV10": "by the tetragonal structure or with the layers changing roles (within 2 meV)", "LDA": "by the tetragonal structure", "HSE06": "with the layers changing roles or by the tetragonal structure (within 2 meV)"}, "lowest_free_path_found": {"search": "PET-MAD relaxed 14 paths, towards 3 reversed states. The one that was kept, by its r²SCAN+rVV10 top, began as the route across the cation planes, taken by single rows of oxygen. It has 10 high summits in PET-MAD, of which r²SCAN+rVV10 refined 1.", "barrier_meV_per_formula_unit": {"r²SCAN+rVV10": 33.7, "r²SCAN": 33.2, "PBEsol": 31.0, "LDA": 33.6, "HSE06": 34.8}, "PET-MAD": {"deepest_well_on_the_way_under_both_polar_states_meV_per_formula_unit": 34}, "r²SCAN+rVV10": {"barrier_eV_per_cell": 1.08, "barrier_over_the_lowest_uniform_one": 0.67, "rows_of_oxygen_at_the_top": {"under a fifth of the way": 0, "on their way": 3, "over four fifths of the way": 5}}, "top": {"r²SCAN+rVV10": {"a_b_c_A": [5.269, 5.058, 5.115], "angles_deg": [92.8, 90.4, 90.0], "volume_per_cation_site_A3": 34.04, "by_element": {"Gd": {"coordination": 6.4, "bond_A": 2.293, "bader_charge_e": 2.2}, "Hf": {"coordination": 6.6, "bond_A": 2.126, "bader_charge_e": 2.72}, "Zr": {"coordination": 6.6, "bond_A": 2.143, "bader_charge_e": 2.68}, "O": {"coordination": 3.3, "bond_A": 2.138, "bader_charge_e": -1.36}}, "mean_anion_shifts_from_fluorite_A": {"tetragonal_along_a": 0.277, "polar_along_c": 0.862, "antipolar_along_c": 0.86}, "mean_stress_in_the_plane_GPa": 0.4}, "gap_eV": {"r²SCAN+rVV10": 4.11, "HSE06": 5.21}}}, "changes": {"from": "Hf0.5Zr0.5O2 with Gd on 6.25% of the cation sites and compensating vacancies on 1.56% of the O sites, stress-free", "the barrier to uniform reversal by the tetragonal structure, in meV per formula unit": {"r²SCAN+rVV10": -0.4, "r²SCAN": 2.6, "PBEsol": 0.0, "LDA": 0.6, "HSE06": -0.2, "methods_agree_on_the_sign": "too close to tell"}, "the barrier to uniform reversal with the layers changing roles, in meV per formula unit": {"r²SCAN+rVV10": 1.8, "HSE06": 0.3, "methods_agree_on_the_sign": "too close to tell among these, but there is no value in r²SCAN and PBEsol"}, "the barrier to uniform reversal across the cation planes, in meV per formula unit": {"r²SCAN+rVV10": 2.9, "r²SCAN": 3.2, "PBEsol": 3.0, "LDA": 3.2, "HSE06": 2.5, "methods_agree_on_the_sign": "yes"}, "the barrier on the lowest free path found, in meV per formula unit": {"r²SCAN+rVV10": -8.3, "r²SCAN": -8.3, "PBEsol": -8.6, "LDA": -2.6, "HSE06": -4.7, "methods_agree_on_the_sign": "yes", "note": "The two paths lead to different reversed states, by different routes, which the methods can rank differently."}, "the polarisation that reverses by the tetragonal structure, in μC/cm²": {"r²SCAN+rVV10": -0.2, "r²SCAN": -0.2, "PBEsol": -0.2, "LDA": -0.2, "methods_agree_on_the_sign": "too close to tell"}, "the polarisation that reverses across the cation planes, in μC/cm²": {"r²SCAN+rVV10": 0.2, "r²SCAN": 0.2, "PBEsol": 0.2, "LDA": 0.2, "methods_agree_on_the_sign": "too close to tell"}}, "r²SCAN+rVV10_structure_at_the_top_by_the_tetragonal_structure": {"cell_A": [[10.537, 0.0, 0.0], [0.0, 10.116, 0.0], [-0.015, -0.189, 10.198]], "fractional_positions": {"Gd": "0.9918 0.0045 0.0220; 0.2531 0.5056 0.2772", "Hf": "0.9924 0.0054 0.5260; 0.0012 0.2575 0.7734; 0.9928 0.5021 0.5250; 0.0143 0.7494 0.2745; 0.2418 0.2452 0.5282; 0.2401 0.7404 0.5262; 0.5139 0.2419 0.2835; 0.4986 0.2527 0.7769; 0.5147 0.5113 0.0149; 0.4993 0.5039 0.5236; 0.5120 0.7416 0.2746; 0.7547 0.0082 0.7726; 0.7364 0.2469 0.0318; 0.7433 0.2451 0.5317; 0.7371 0.7603 0.0183", "Zr": "0.0127 0.2470 0.2754; 0.9949 0.5093 0.0281; 0.0033 0.7483 0.7750; 0.2523 0.0011 0.2734; 0.2525 0.9997 0.7676; 0.2358 0.2390 0.0089; 0.2540 0.5056 0.7766; 0.2422 0.7543 0.0199; 0.4918 0.0059 0.0214; 0.4903 0.0031 0.5214; 0.5016 0.7538 0.7666; 0.7616 0.0060 0.2790; 0.7601 0.5038 0.2757; 0.7567 0.5067 0.7767; 0.7445 0.7473 0.5221", "O": "0.1471 0.1264 0.1479; 0.1025 0.1086 0.3926; 0.1450 0.1128 0.6394; 0.1086 0.1315 0.8873; 0.1070 0.3711 0.1325; 0.1567 0.3526 0.3910; 0.0884 0.3618 0.6308; 0.1550 0.3706 0.8797; 0.1448 0.6279 0.1369; 0.1037 0.6186 0.4011; 0.1459 0.6125 0.6462; 0.1025 0.6223 0.8933; 0.1005 0.8677 0.1450; 0.1719 0.8571 0.3826; 0.0865 0.8605 0.6287; 0.1516 0.8689 0.8811; 0.3922 0.1638 0.1433; 0.3553 0.1340 0.4019; 0.3957 0.1275 0.6533; 0.3510 0.1228 0.8950; 0.4163 0.3865 0.3790; 0.3439 0.3768 0.6427; 0.3999 0.3748 0.9145; 0.4048 0.6171 0.1463; 0.3678 0.6469 0.4062; 0.3957 0.6240 0.6507; 0.3564 0.6287 0.8990; 0.3364 0.9037 0.1159; 0.4214 0.8998 0.3598; 0.3408 0.8816 0.6235; 0.4017 0.8844 0.8745; 0.6400 0.1147 0.1516; 0.6102 0.1139 0.4039; 0.6422 0.1239 0.6537; 0.5963 0.1366 0.9039; 0.5804 0.3683 0.1418; 0.6661 0.3594 0.3883; 0.5902 0.3686 0.6423; 0.6541 0.3832 0.8975; 0.6553 0.6203 0.1410; 0.6079 0.6104 0.3932; 0.6470 0.6187 0.6427; 0.6054 0.6333 0.8905; 0.5775 0.8554 0.1214; 0.6660 0.8540 0.3712; 0.5881 0.8645 0.6260; 0.6476 0.8841 0.8846; 0.8829 0.1456 0.1539; 0.8571 0.1344 0.4046; 0.8960 0.1351 0.6486; 0.8438 0.1442 0.8924; 0.8393 0.3926 0.1257; 0.9139 0.3905 0.3778; 0.8417 0.3869 0.6335; 0.9098 0.3952 0.8790; 0.9018 0.6327 0.1566; 0.8569 0.6310 0.4030; 0.8953 0.6326 0.6498; 0.8517 0.6345 0.9046; 0.8327 0.8871 0.1314; 0.9175 0.8908 0.3752; 0.8336 0.8979 0.6187; 0.8915 0.8825 0.8665"}}, "notes_on_the_results": {"doubts": ["In r²SCAN the band with the layers changing roles settled on another way than in r²SCAN+rVV10, so its top (47.2 meV per formula unit) isn't counted as this route's barrier.", "In PBEsol the band with the layers changing roles settled on another way than in r²SCAN+rVV10, so its top (44.8 meV per formula unit) isn't counted as this route's barrier.", "In PET-MAD the free path passes through a structure 34 meV per formula unit below both polar states. The barrier that is given counts from the start, and the climb out of that structure is larger."]}, "run_times": ["tighter r²SCAN+rVV10 relaxations of the phases in our DFT code, 6 runs (95 atoms): 62 to 112 s each on 8 vCPUs (AMD EPYC, Intel Xeon).", "one route's r²SCAN+rVV10 relaxations and elastic bands in our DFT code, with starts and steps from PET-MAD, 3 runs (95 atoms): 895 to 1,279 s each on 8 vCPUs (Intel Xeon).", "a search for paths with PET-MAD, and its r²SCAN+rVV10 saddles in our DFT code, 2 runs (95 atoms): 2,181 to 2,288 s each on 16 vCPUs (Intel Xeon).", "r²SCAN+rVV10 single points in our DFT code, with a search for lower electronic states and Bader charges (95 atoms): 4,683 s on 8 vCPUs (Intel Xeon).", "the phases, bands and saddle relaxed again in r²SCAN, in our DFT code, with steps from PET-MAD (95 atoms): 4,892 s on 8 vCPUs (Intel Xeon).", "tighter r²SCAN relaxations of the phases in our DFT code (95 atoms): 509 s on 8 vCPUs (Intel Xeon).", "r²SCAN single points in our DFT code, with a search for lower electronic states (95 atoms): 1,601 s on 8 vCPUs (Intel Xeon).", "the phases, bands and saddle relaxed again in PBEsol, in our DFT code, with steps from PET-MAD (95 atoms): 3,173 s on 8 vCPUs (Intel Xeon).", "tighter PBEsol relaxations of the phases in our DFT code (95 atoms): 340 s on 8 vCPUs (Intel Xeon).", "PBEsol single points in our DFT code, with a search for lower electronic states (95 atoms): 487 s on 8 vCPUs (AMD EPYC).", "the phases, bands and saddle relaxed again in LDA, in our DFT code, with steps from PET-MAD (95 atoms): 2,593 s on 8 vCPUs (Intel Xeon).", "tighter LDA relaxations of the phases in our DFT code (95 atoms): 302 s on 8 vCPUs (Intel Xeon).", "LDA single points in our DFT code, with a search for lower electronic states (95 atoms): 1,393 s on 8 vCPUs (Intel Xeon).", "HSE06 single points in our DFT code, with a search for lower electronic states (95 atoms): 4,835 s on 16 vCPUs (Intel Xeon).", "r²SCAN+rVV10 single points in our DFT code, with a search for lower electronic states and Berry phases (95 atoms): 8,405 s on 8 vCPUs (Intel Xeon).", "r²SCAN single points in our DFT code, with a search for lower electronic states and Berry phases (95 atoms): 3,542 s on 8 vCPUs (Intel Xeon).", "PBEsol single points in our DFT code, with a search for lower electronic states and Berry phases (95 atoms): 2,554 s on 8 vCPUs (Intel Xeon).", "LDA single points in our DFT code, with a search for lower electronic states and Berry phases (95 atoms): 1,046 s on 8 vCPUs (AMD EPYC)."]}